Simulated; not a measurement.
{"formula": "Ni2Se3", "space_group": "R-3c", "property": "band gap", "method": {"name": "HSE06, without phonons or spin–orbit coupling", "program": "dft", "known_error": "In our tests HSE06 left no gap in two magnets that are measured to have one of about 1 eV or more."}, "notes": ["The calculation keeps the crystal's symmetry, so it could miss a gap that needs orbitals or charges to order, or atoms to pair.", "The remaining notes are on the crystal's structure and ground state.", "Without a U, r²SCAN can turn an insulating sulfide or selenide with moments into a metal, as r²SCAN did GaV₄S₈ in our tests, though most such metals had no gap in HSE06 either."], "caution": "The crystal's structure or ground state is in some doubt; see the notes after the results.", "values": {"band_gap_eV": 0.0, "sizes_of_the_largest_moments_within_atomic_spheres_μB": {"Ni": 1.03}}, "structure": {"cell": {"a": 6.12, "c": 16.05}, "sites": [["Ni", "12c", 0, 0, 0.1529], ["Se", "18e", 0.3065, 0, 0.25]], "relaxed_in": "r²SCAN", "starting_structure": "a calculated one from the Open Quantum Materials Database"}, "ground_state": {"method": "r²SCAN", "program": "dft", "energy_above_hull_meV_per_atom": 53, "band_gap_eV": 0.0, "magnetic_order": "antiferromagnetic", "kind_of_order_is_decided_in_this_method": false}, "notes_on_the_results": {"notes": ["The remaining notes are on the crystal's structure and ground state.", "Another structure of this formula, one from OQMD in space group P-31c, lies 20 meV per atom below the crystal.", "The magnetic order is undecided, since the lowest states are too close to rank with confidence. DFT often gives a metal weak moments that the real one lacks, so this one's may not be real.", "In its magnetic order, a distortion strains the crystal by up to 0.3%, which is averaged out in the structure that is given."]}, "run_times": {"this_property": ["HSE06 single point with band energies, 2 runs (20 atoms, 48 k-points, bands at 14 k-points, spin-polarised): 2.3 to 2.4 min each on 32 vCPUs (Intel Xeon).", "PBEsol+U single point, 6 runs (20 atoms, 8 k-points, spin-polarised): 14 to 22 s each on 4 vCPUs (Intel Xeon), summing to 1.7 min.", "PBEsol+U search for the lowest filling of the orbitals (20 atoms, 8 k-points, spin-polarised, light settings): 1.8 min on 4 vCPUs (Intel Xeon).", "Together these used 2.7 vCPU-hours."]}}